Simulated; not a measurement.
{"formula": "Sc3MoRu4", "space_group": "P4/mmm", "property": "Bader charges", "method": {"name": "r²SCAN, with Bader's analysis of the density", "program": "our DFT code", "known_error": "In our tests on over 100 crystals, our DFT code's and VASP's mean charges of an element differed by 0.01 e in the median, and by about 0.3 e at most, in perchlorates, where our DFT code's match a calculation with all the electrons."}, "notes": ["Sites are numbered by element in the order of the structure's list, and are given only where an element's atoms differ by 0.05 e or more.", "A Bader charge is not an oxidation state: in a salt it's usually smaller, and in an alloy it also counts how the atoms share the space.", "Our own script averages the atoms' charges, and gives any maximum of the density on a bond between two like atoms of a non-metal or metalloid to those atoms.", "Electrons between the atoms, as in an electride, count as an atom's unless the density has a maximum there."], "structure": {"cell": {"a": 3.15, "c": 12.789}, "sites": [["Sc", "1a", 0, 0, 0], ["Sc", "2g", 0, 0, 0.2468], ["Mo", "1b", 0, 0, 0.5], ["Ru", "2h", 0.5, 0.5, 0.1277], ["Ru", "2h", 0.5, 0.5, 0.3847]], "relaxed_in": "r²SCAN", "starting_structure": "a calculated one from the Alexandria database"}, "values": {"mean_charges_e": {"Sc": 1.49, "Mo": 0.72, "Ru": -1.29}, "charges_of_unlike_sites_e": {"Ru1": -1.53, "Ru2": -1.06}, "mean_basin_volumes_Å3": {"Sc": 9.9, "Mo": 14.0, "Ru": 20.8}}, "ground_state": {"method": "r²SCAN", "program": "our DFT code", "energy_above_hull_meV_per_atom": 60, "magnetic_order": "none"}, "notes_on_the_results": {"notes": ["The remaining notes are on the crystal's structure and ground state.", "The crystal lies 60 meV per atom above another structure of this formula, one built by analogy with a form of CeSc₃Ru₄, in space group R-3m."]}, "run_times": {"this_property": ["Our DFT code, r²SCAN single point with Bader charges (8 atoms, 676 k-points): 28 s on 4 vCPUs (Intel Xeon)."]}}